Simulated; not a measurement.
{"material": "amorphous Al₃₆Ge₃₀Zr₁₉La₁₅ oxide", "nominal_atomic_percent": {"Al": 13.11, "Ge": 10.93, "La": 5.46, "O": 63.57, "Zr": 6.92}, "how_its_cells_were_made": "The learned potential PET-MAD-S 1.6 cooled 6 melts of about 101 atoms (starting temperature 3100 to 3900 K) at 69 to 85 K/ps, with its pressure corrected to DFT's, to 45% of their starting temperature, and then to 300 K in a few ps. VASP, in r²SCAN+rVV10 without spin, then relaxed each glass's atoms and volume at 0 K. Springs kept the hot anions from pairing. So fast a quench leaves more disorder than a real glass has, and the composition may really crystallise or unmix.", "cell": "Number 2 of 6. One cell's values scatter about the glass's.", "atoms_in_the_cell": {"Al": 13, "Ge": 11, "La": 5, "O": 63, "Zr": 7}, "structure": {"method": "A learned potential's quench, last relaxed in r²SCAN+rVV10 by our DFT code.", "cubic_cell_side_angstrom": 10.674, "positions_angstrom": {"Al": [[7.73, 5.42, 2.14], [6.35, 2.59, 1.38], [1.12, 5.21, 10.32], [5.41, 7.97, 8.74], [1.97, 1.5, 8.61], [8.09, 4.69, 5.87], [2.71, 0.64, 0.86], [5.66, 10.54, 2.59], [1.17, 5.9, 5.05], [9.4, 7.21, 0.05], [10.61, 6.19, 2.27], [1.08, 8.87, 1.74], [9.72, 3.71, 3.76]], "Ge": [[3.68, 2.19, 3.77], [6.58, 7.92, 1.91], [1.63, 3.51, 2.21], [10.2, 10.3, 3.99], [2.97, 6.87, 8.94], [2.04, 0.33, 5.97], [10.65, 10.39, 10.03], [9.29, 4.88, 8.58], [9.65, 7.5, 5.24], [3.35, 7.88, 5.87], [3.87, 8.6, 0.77]], "La": [[9.31, 0.34, 6.8], [9.45, 2.54, 0.33], [6.67, 8.18, 5.32], [4.54, 4.36, 6.75], [3.94, 6.0, 3.08]], "O": [[6.77, 4.53, 6.94], [0.21, 6.76, 6.37], [2.54, 3.17, 8.2], [0.07, 6.89, 3.95], [6.77, 8.57, 9.55], [4.63, 6.42, 8.37], [0.32, 4.39, 8.88], [2.43, 7.71, 7.4], [5.72, 8.84, 3.28], [1.21, 6.96, 9.48], [4.17, 10.27, 1.28], [9.13, 8.53, 6.73], [2.94, 5.42, 10.06], [2.44, 7.1, 4.56], [7.91, 6.94, 1.07], [3.15, 1.43, 10.05], [5.08, 7.37, 1.07], [1.62, 3.6, 0.43], [2.9, 3.81, 3.43], [4.61, 0.69, 3.8], [10.46, 7.79, 1.45], [9.06, 8.91, 4.19], [9.3, 1.04, 4.38], [6.85, 9.64, 1.35], [3.77, 8.41, 9.69], [8.59, 0.91, 8.87], [2.94, 0.4, 7.54], [9.61, 8.79, 9.83], [9.17, 6.58, 8.94], [0.76, 10.14, 2.84], [9.29, 5.2, 2.86], [5.11, 3.23, 4.37], [10.66, 2.89, 2.51], [9.51, 4.4, 6.91], [0.5, 9.89, 8.34], [2.25, 5.01, 6.24], [5.27, 8.73, 7.18], [0.57, 1.39, 9.74], [0.61, 10.05, 5.49], [2.61, 7.96, 1.78], [4.73, 3.26, 1.18], [6.68, 1.39, 2.67], [8.24, 3.74, 9.33], [6.58, 10.59, 5.56], [5.24, 3.46, 8.94], [8.1, 3.57, 4.49], [0.8, 1.63, 6.99], [2.53, 1.76, 2.21], [1.51, 9.99, 0.39], [7.88, 2.1, 6.59], [6.05, 0.39, 8.58], [3.36, 9.64, 5.55], [6.49, 6.38, 3.0], [5.38, 2.04, 6.62], [8.27, 6.38, 5.32], [2.54, 1.79, 5.11], [10.23, 5.57, 0.46], [7.51, 3.86, 1.47], [4.72, 6.8, 5.43], [9.39, 0.19, 0.55], [1.52, 5.39, 2.31], [0.3, 4.26, 4.88], [6.93, 1.67, 10.66]], "Zr": [[7.49, 10.36, 10.12], [6.88, 2.37, 8.34], [4.98, 0.09, 6.94], [0.92, 3.68, 6.89], [6.7, 1.91, 4.85], [3.72, 3.42, 10.15], [0.01, 7.97, 8.05]]}}, "density": {"method": "The volume that VASP's r²SCAN+rVV10 gave after the learned potential's quench.", "known_error": "It was 4% from the measured density (root mean square) in 45 oxide glasses and dense films.", "g_per_cm3": 4.77}, "thermal_conductivity": {"method": "Calculated by the harmonic theory of Allen and Feldman, in r²SCAN+rVV10 without spin, by our plane-wave PAW DFT code. That relaxed the cell's atoms again at its volume, to 0.003 eV/Å, and found its force constants by perturbation theory, at 500 eV and Γ. They were interpolated to 4×4×4 wavevectors, with the long-ranged forces of the Born charges. A mode's diffusivity sums its couplings to the others by the heat flux, and we gave that sum's delta function a Gaussian's standard deviation of 1.3 meV, which is four spacings of the lower half of the modes. The modes have Bose–Einstein statistics, and the structure is frozen at every temperature. Anharmonicity, the long free paths of sound waves, any electrons' heat and a film's interfaces are left out.", "known_error": "It usually reads low, and it failed its check on films. For about 55 bulk oxide glasses at room temperature, it gave a median 0.8 of the measured value, and 0.65 to 1.1 for eight in ten. About a quarter of those were measured as diffusivities, which we multiplied by our own heat capacities. For 19 oxide and nitride films the median was 0.8 too, but that range was 0.5 to 1.6, and it predicted the changes between one laboratory's films no better than assuming none. In–Zn and In–Ga–Zn oxides read 0.45 to 0.75, and no oxide of Hf or Zr could be checked. Other temperatures are nearly unchecked, and the cold values can be much lower still, as Si₃N₄'s was at 100 K.", "at_300_k_w_per_m_k": 0.871, "along_x_y_and_z_at_300_k_w_per_m_k": [0.842, 0.917, 0.852], "by_temperature_w_per_m_k": {"100 K": 0.406, "150 K": 0.579, "200 K": 0.708, "250 K": 0.802, "300 K": 0.871, "400 K": 0.958, "500 K": 1.01, "600 K": 1.04}}, "dielectric_response": {"method": "Perturbation theory in r²SCAN+rVV10 by our DFT code, on a shifted 2×2×2 mesh, with the ions' part from the harmonic modes at Γ. One soft mode can dominate that part in a cell.", "known_error": "These weren't themselves checked against measurements. In 356 oxide cells both constants were a median 2% above those of a method in VASP, whose static constant erred by about 25% against measured oxides. That one was 1.6 to 1.8 times too high for five of nine films with much La or Zr, and only 0.4 to 0.6 of the four highest measured constants, those of Nb₂O₅, SrTa₂O₆, LaLuO₃ and a bismuth borate.", "electronic_dielectric_constant": 3.59, "static_dielectric_constant": 14.2, "mean_born_charges_e": {"Al": 2.94, "Ge": 3.53, "La": 4.08, "O": -2.07, "Zr": 4.7}}, "run_times": ["r²SCAN+rVV10 relaxation, perturbation theory with a field and Allen–Feldman sums in our DFT code (99 atoms): 463 s on 16 vCPUs (AMD EPYC)."]}